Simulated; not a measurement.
{"formula": "Co4(C2O4)(PO4)2·2H2O", "space_group": "P2_1/c", "property": "Bader charges", "method": {"name": "r²SCAN+U+rVV10 (U = 2.3 eV on Co), with Bader's analysis of the density", "program": "our DFT code", "known_error": "In our tests on over 100 crystals, our DFT code's and VASP's mean charges of an element differed by 0.01 e in the median, and by about 0.3 e at most, in perchlorates, where our DFT code's match a calculation with all the electrons."}, "notes": ["Sites are numbered by element in the order of the structure's list, and are given only where an element's atoms differ by 0.05 e or more.", "A Bader charge is not an oxidation state: in a salt it's usually smaller, and in an alloy it also counts how the atoms share the space.", "Our own script averages the atoms' charges, and gives any maximum of the density on a bond between two like atoms of a non-metal or metalloid to those atoms.", "The remaining notes are on the crystal's structure and ground state.", "In our tests on oxides, the gap in r²SCAN with a U missed measured ones by 0.5 eV on average, and was about as often too wide as too narrow.", "r²SCAN+U+rVV10 can choose the wrong magnetic order, or give one to a crystal that really has none."], "values": {"mean_charges_e": {"Co": 1.46, "H": 0.65, "C": 1.76, "P": 3.86, "O": -1.41}, "charges_of_unlike_sites_e": {"O1": -1.51, "O2": -1.52, "O3": -1.52, "O4": -1.26, "O5": -1.26, "O6": -1.52, "O7": -1.25}, "mean_basin_volumes_Å3": {"Co": 9.7, "H": 1.6, "C": 4.1, "P": 2.8, "O": 14.1}}, "structure": {"cell": {"a": 7.822, "b": 4.757, "c": 15.298, "beta": 115.88}, "sites": [["Co", "4e", 0.0678, 0.0322, 0.3603], ["Co", "4e", 0.3877, 0.5299, 0.3026], ["H", "4e", 0.1341, 0.7362, 0.5161], ["H", "4e", 0.2901, 0.5268, 0.035], ["C", "4e", 0.432, 0.1236, 0.9926], ["P", "4e", 0.188, 0.5275, 0.6867], ["O", "4e", 0.0357, 0.6387, 0.5905], ["O", "4e", 0.1444, 0.6732, 0.767], ["O", "4e", 0.1847, 0.2056, 0.6919], ["O", "4e", 0.2109, 0.6682, 0.9879], ["O", "4e", 0.3314, 0.1994, 0.9058], ["O", "4e", 0.3879, 0.6406, 0.7092], ["O", "4e", 0.4325, 0.2322, 0.0671]], "relaxed_in": "r²SCAN+U+rVV10 (U = 2.3 eV on Co)", "starting_structure": "a measured one from the Crystallography Open Database"}, "ground_state": {"method": "r²SCAN+U+rVV10", "program": "our DFT code", "energy_above_hull_meV_per_atom": 36, "magnetic_order": "antiferromagnetic"}, "run_times": {"this_property": ["Our DFT code, r²SCAN+U+rVV10 single point with Bader charges (52 atoms, 80 k-points, spin-polarised): 3.6 min on 16 vCPUs (AMD EPYC)."]}}